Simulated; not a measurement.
{"material": "HfO2 with Y on 12.5% of the cation sites and compensating vacancies on 3.12% of the O sites, with the dopants clustered on neighbouring sites, stress-free", "wanted": "its permittivity, stiffness and piezoelectric constants", "series": ["HfO2 with 4 Y on cation sites and 2 anion vacancies, in a cell of 32 formula units, stress-free: the dopants' arrangement changes", "HfO2 with 4 X on cation sites and 2 anion vacancies, in a cell of 32 formula units, with the dopants clustered on neighbouring sites, stress-free: the element X changes"], "method": "Plane-wave PAW DFT in our DFT code, at 0 K, in a neutral periodic cell of 32 formula units, Hf28Y4O62, with a smooth cutoff centred at 570 eV (510 in HSE06). Structures were searched with the learned potential PET-MAD, and relaxed on the forces of r²SCAN+rVV10. Vacancies and guest anions are on the lowest sites that a search of each stress-free phase found. The search for the tetragonal phase leans against forms in which Hf and Zr lose their eighth bond, so such a form can lie lower. The cell's edges are relaxed and its angles held, but for the monoclinic one. Values in r²SCAN, PBEsol, LDA and HSE06 are each relaxed again in that functional, on its own lattice. Gaps are between the last filled and the first empty level on four k-points that include Γ, after a search for lower electronic states. Optical permittivities and Born charges are by perturbation theory, on k-points that our DFT code refines. The ions' harmonic response, the stiffness and the Berry phases are by finite differences on the k-point (¼, ¼, ¼), and in HSE06 on those four points.", "definitions": "Permittivities are relative and at fixed strain, stiffnesses are at fixed field, and piezoelectric constants are the proper ones. All are those of one domain, with no part from moving walls, hopping defects or a change of phase. Axes 1, 2 and 3 are x, y and z, which lie along or near each cell's a, b and c. In the polar phase a is the long axis, and c points along the polarisation as counted from the fluorite structure. The tetragonal phase has a cell like the fluorite's, and its fourfold axis is that of its largest shift, which is usually a. d33f is along c, with the plane across it clamped. A mean is a third of the trace. The effective polar frequency is that at which one vibration with all the Born charges' strength would give the ions' part of the permittivity. The shifts are means along axis 3, for a field or a strain along it, and linearity is tested only there. Coordinations are Hoppe's effective ones.", "known_errors": ["Mean errors of r²SCAN+rVV10 against measurements at room temperature, with marks that were set beforehand: monoclinic and polar fluorites' static permittivity, 17% on 4 values (mark 25%); bulk yttria-stabilised zirconia's static permittivity, 21% on 4 values (mark 20%) and 44% on 1 change with doping, which misses; doped tetragonal and cubic films' static permittivity, 41% on 6 values (mark 25%), which misses; yttria-stabilised zirconia's optical permittivity, 9% on 1 value (mark 10%).", "For HfO2 and its alloys alone, the sizes were off by these amounts: static permittivity −31 to +145% (8 values).", "For ZrO2 and its alloys alone, the sizes were off by these amounts: static permittivity −11 to +27% (6 values); optical permittivity +9% (1 value).", "Laboratories differ by up to about half on these permittivities. Stiffnesses, piezoelectric constants, strained films and uncompensated vacancies weren't checked against measurements.", "Against denser k-meshes, in one or two doped cells, the semilocal permittivities, stiffnesses and e33 moved by 0.2% at most, and the shears' e by under 2%, but the one k-point splits tetragonal HfO2's two equal principal values by up to 6%.", "In 16 polar cells VASP, along our DFT code's patterns of shifts, differed on average by 2.9% in the ions' part of ε33, 3.7% in e33 and 0.6% in C33.", "In 3 doped hafnias, the standard deviation between two or three quasi-random arrangements was 0 to 2% in the monoclinic phase's mean static permittivity, 1 to 5% in the polar one's, 18 to 39% in the tetragonal one's and 7 to 43% in e33.", "In 5 doped zirconias, the standard deviation between two or three quasi-random arrangements was 0 to 1% in the monoclinic phase's mean static permittivity, 1 to 10% in the polar one's, 2 to 7% in the tetragonal one's and 3 to 32% in e33."], "doubts": ["Some of these results are doubtful; see the notes after them."], "phases": {"polar orthorhombic (Pca2₁)": {"mean_static_permittivity": {"r²SCAN+rVV10": 24.1, "r²SCAN": 25.6, "PBEsol": 26.0, "LDA": 23.2, "HSE06": 24.4}, "static_permittivity_11_22_33": {"r²SCAN+rVV10": [20.3, 23.4, 28.6], "r²SCAN": [20.7, 24.1, 32.1], "PBEsol": [21.7, 25.2, 31.1], "LDA": [20.5, 23.8, 25.3], "HSE06": [20.1, 23.4, 29.7]}, "mean_optical_permittivity": {"r²SCAN+rVV10": 4.59, "r²SCAN": 4.57, "PBEsol": 4.98, "LDA": 5.0, "HSE06": 4.29}, "e33_C_per_m2": {"r²SCAN+rVV10": 0.07, "r²SCAN": 0.52, "PBEsol": 0.24, "LDA": -0.3, "HSE06": 0.31}, "e31_C_per_m2": {"r²SCAN+rVV10": 0.26, "r²SCAN": 0.41, "PBEsol": 0.5, "LDA": -0.04, "HSE06": 0.11}, "e32_C_per_m2": {"r²SCAN+rVV10": -1.06, "r²SCAN": -1.19, "PBEsol": -1.0, "LDA": -0.81, "HSE06": -0.96}, "e15_C_per_m2": {"r²SCAN+rVV10": 0.27, "r²SCAN": 0.2, "PBEsol": 0.29, "LDA": 0.3, "HSE06": 0.19}, "e24_C_per_m2": {"r²SCAN+rVV10": 0.8, "r²SCAN": 0.79, "PBEsol": 0.83, "LDA": 0.81, "HSE06": 0.75}, "d33_pm_per_V": {"r²SCAN+rVV10": 1.2, "r²SCAN": 3.0, "PBEsol": 1.8, "LDA": -0.1, "HSE06": 2.0}, "d31_pm_per_V": {"r²SCAN+rVV10": 2.6, "r²SCAN": 3.8, "PBEsol": 3.8, "LDA": 1.0, "HSE06": 2.0}, "d32_pm_per_V": {"r²SCAN+rVV10": -4.0, "r²SCAN": -5.5, "PBEsol": -4.7, "LDA": -2.3, "HSE06": -3.7}, "d15_pm_per_V": {"r²SCAN+rVV10": 4.3, "r²SCAN": 3.4, "PBEsol": 5.0, "LDA": 4.2, "HSE06": 3.1}, "d24_pm_per_V": {"r²SCAN+rVV10": 10.7, "r²SCAN": 11.2, "PBEsol": 12.2, "LDA": 10.6, "HSE06": 10.3}, "d33f_pm_per_V": {"r²SCAN+rVV10": 0.47, "r²SCAN": 1.88, "PBEsol": 1.07, "LDA": -0.63, "HSE06": 1.14}, "C11_C22_C33_GPa": {"r²SCAN+rVV10": [345, 406, 400], "r²SCAN": [318, 398, 388], "PBEsol": [326, 388, 381], "LDA": [378, 414, 410], "HSE06": [317, 406, 397]}, "C23_C13_C12_GPa": {"r²SCAN+rVV10": [142, 109, 151], "r²SCAN": [139, 93, 144], "PBEsol": [137, 103, 145], "LDA": [148, 129, 159], "HSE06": [136, 91, 136]}, "C44_C55_C66_GPa": {"r²SCAN+rVV10": [78, 64, 103], "r²SCAN": [75, 59, 100], "PBEsol": [72, 58, 97], "LDA": [78, 71, 104], "HSE06": [77, 59, 99]}, "Hill_bulk_and_shear_moduli_GPa": {"r²SCAN+rVV10": [215, 95], "r²SCAN": [202, 91], "PBEsol": [205, 88], "LDA": [230, 98], "HSE06": [201, 92]}, "gap_eV": {"r²SCAN+rVV10": 4.46, "r²SCAN": 4.49, "PBEsol": 4.0, "LDA": 4.0, "HSE06": 5.64}, "lattice_constants_A": {"r²SCAN+rVV10": [5.231, 5.066, 5.104], "r²SCAN": [5.251, 5.075, 5.119], "PBEsol": [5.227, 5.063, 5.101], "LDA": [5.176, 5.025, 5.057], "HSE06": [5.245, 5.079, 5.117]}, "what_explains_them_in_r²SCAN+rVV10": {"volume_per_cation_site_A3": 33.81, "density_g_per_cm3": 9.738, "by_element": {"Y": {"coordination": 6.5, "bond_A": 2.262, "bader_charge_e": 2.24, "mean_born_charge_e": 3.93, "shift_against_O_pm_per_MV_per_cm": 1.3, "shift_against_O_pm_per_percent_of_strain": -0.56}, "Hf": {"coordination": 6.6, "bond_A": 2.128, "bader_charge_e": 2.72, "mean_born_charge_e": 5.14, "shift_against_O_pm_per_MV_per_cm": 1.06, "shift_against_O_pm_per_percent_of_strain": -0.15}, "O": {"coordination": 3.4, "bond_A": 2.139, "bader_charge_e": -1.37, "mean_born_charge_e": -2.58}}, "largest_shear_stress_that_the_held_shape_leaves_GPa": 0.3, "anions'_mean_polar_shift_A": 0.225, "vacancies'_and_guest_anions'_sites": [{"what": "anion vacancy", "bonded_sites": ["Hf", "Hf", "Y"], "nearest_dopant_A": 2.0, "nearest_vacancy_A": 5.8}, {"what": "anion vacancy", "bonded_sites": ["Hf", "Y", "Y"], "nearest_dopant_A": 2.1, "nearest_vacancy_A": 5.8}], "effective_polar_frequency_per_cm": 275, "ions'_part_of_the_permittivity_33": {"linear": 24.1, "between fields of ±1 MV/cm": 24.4}, "with_the_ions_clamped": {"e33_C_per_m2": 0.5, "C33_GPa": 444}, "ions'_part_of_e33_C_per_m2": {"linear": -0.43, "between strains of ±0.5%": -0.4}}}, "tetragonal (P4₂/nmc)": {"mean_static_permittivity": {"r²SCAN+rVV10": 49.7, "r²SCAN": 32.2, "PBEsol": 31.8, "LDA": 65.1, "HSE06": 29.8}, "static_permittivity's_principal_values": {"r²SCAN+rVV10": [20.4, 51.8, 76.8], "r²SCAN": [20.0, 33.5, 43.2], "PBEsol": [21.1, 33.2, 41.1], "LDA": [21.0, 42.5, 131.8], "HSE06": [19.8, 30.8, 38.8]}, "mean_optical_permittivity": {"r²SCAN+rVV10": 4.64, "r²SCAN": 4.59, "PBEsol": 5.02, "LDA": 5.08, "HSE06": 4.32}, "gap_eV": {"r²SCAN+rVV10": 4.82, "r²SCAN": 4.94, "PBEsol": 4.36, "LDA": 4.23, "HSE06": 6.07}, "lattice_constants_A": {"r²SCAN+rVV10": [5.158, 5.09, 5.082], "r²SCAN": [5.193, 5.117, 5.093], "PBEsol": [5.166, 5.101, 5.078], "LDA": [5.092, 5.042, 5.035], "HSE06": [5.186, 5.116, 5.093]}, "share_of_Hf_and_Zr_with_eight_bonds_of_those_that_vacancies_allow": {"r²SCAN+rVV10": 0.95, "r²SCAN": 0.57, "PBEsol": 0.62, "LDA": 1.0, "HSE06": 0.57}, "no_value": {"r²SCAN+rVV10": "It's unstable against some strain, so nothing that rests on its stiffness is given."}, "what_explains_them_in_r²SCAN+rVV10": {"volume_per_cation_site_A3": 33.36, "density_g_per_cm3": 9.871, "by_element": {"Y": {"coordination": 6.9, "bond_A": 2.288, "bader_charge_e": 2.24, "mean_born_charge_e": 3.93, "shift_against_O_pm_per_MV_per_cm": 0.11}, "Hf": {"coordination": 6.7, "bond_A": 2.141, "bader_charge_e": 2.73, "mean_born_charge_e": 5.23, "shift_against_O_pm_per_MV_per_cm": 1.85}, "O": {"coordination": 3.4, "bond_A": 2.153, "bader_charge_e": -1.38, "mean_born_charge_e": -2.61}}, "largest_shear_stress_that_the_held_shape_leaves_GPa": 0.7, "anions'_mean_tetragonal_shift_along_a_b_c_A": [0.21, 0.01, 0.01], "vacancies'_and_guest_anions'_sites": [{"what": "anion vacancy", "bonded_sites": ["Hf", "Hf", "Hf", "Hf"], "nearest_dopant_A": 4.1, "nearest_vacancy_A": 5.7}, {"what": "anion vacancy", "bonded_sites": ["Hf", "Hf", "Y", "Y"], "nearest_dopant_A": 2.1, "nearest_vacancy_A": 5.7}], "effective_polar_frequency_per_cm": 183, "ions'_part_of_the_permittivity_33": {"linear": 50.2, "between fields of ±1 MV/cm": 38.5}}}, "monoclinic (P2₁/c)": {"mean_static_permittivity": {"r²SCAN+rVV10": 16.8, "r²SCAN": 17.2, "PBEsol": 17.7, "LDA": 16.8, "HSE06": 16.6}, "static_permittivity's_principal_values": {"r²SCAN+rVV10": [14.5, 17.2, 18.8], "r²SCAN": [14.8, 17.5, 19.4], "PBEsol": [15.2, 18.0, 19.8], "LDA": [14.5, 17.2, 18.9], "HSE06": [14.5, 16.8, 18.6]}, "mean_optical_permittivity": {"r²SCAN+rVV10": 4.43, "r²SCAN": 4.4, "PBEsol": 4.79, "LDA": 4.82, "HSE06": 4.14}, "Hill_bulk_and_shear_moduli_GPa": {"r²SCAN+rVV10": [198, 92]}, "gap_eV": {"r²SCAN+rVV10": 4.12, "r²SCAN": 4.2, "PBEsol": 3.73, "LDA": 3.66, "HSE06": 5.34}, "lattice_constants_A": {"r²SCAN+rVV10": [5.31, 5.152, 5.191], "r²SCAN": [5.333, 5.17, 5.196], "PBEsol": [5.308, 5.152, 5.19], "LDA": [5.256, 5.106, 5.152], "HSE06": [5.335, 5.178, 5.192]}, "what_explains_them_in_r²SCAN+rVV10": {"angles_deg": [90.0, 90.0, 98.9], "volume_per_cation_site_A3": 35.07, "density_g_per_cm3": 9.388, "by_element": {"Y": {"coordination": 6.1, "bond_A": 2.229, "bader_charge_e": 2.23, "mean_born_charge_e": 3.86, "shift_against_O_pm_per_MV_per_cm": 0.54}, "Hf": {"coordination": 6.6, "bond_A": 2.124, "bader_charge_e": 2.72, "mean_born_charge_e": 5.06, "shift_against_O_pm_per_MV_per_cm": 0.5}, "O": {"coordination": 3.4, "bond_A": 2.134, "bader_charge_e": -1.37, "mean_born_charge_e": -2.54}}, "largest_shear_stress_that_the_held_shape_leaves_GPa": 0.5, "vacancies'_and_guest_anions'_sites": [{"what": "anion vacancy", "bonded_sites": ["Hf", "Hf", "Y"], "nearest_dopant_A": 2.0, "nearest_vacancy_A": 5.6}, {"what": "anion vacancy", "bonded_sites": ["Hf", "Y", "Y"], "nearest_dopant_A": 2.0, "nearest_vacancy_A": 5.6}], "effective_polar_frequency_per_cm": 338, "ions'_part_of_the_permittivity_33": {"linear": 12.7, "between fields of ±1 MV/cm": 12.7}}}}, "changes": {"from": "HfO2 with Y on 12.5% of the cation sites and compensating vacancies on 3.12% of the O sites, stress-free", "the polar phase's mean static permittivity": {"r²SCAN+rVV10": 2.1, "r²SCAN": 3.4, "PBEsol": 2.4, "LDA": 0.5, "HSE06": 2.6, "methods_agree_on_the_sign": "yes"}, "the polar phase's e33, in C/m²": {"r²SCAN+rVV10": 0.78, "r²SCAN": 1.19, "PBEsol": 0.85, "LDA": 0.47, "HSE06": 0.89, "methods_agree_on_the_sign": "yes"}, "the polar phase's d33 with its plane clamped, in pm/V": {"r²SCAN+rVV10": 2.06, "r²SCAN": 3.49, "PBEsol": 2.37, "LDA": 1.13, "HSE06": 2.44, "methods_agree_on_the_sign": "yes"}, "the tetragonal phase's mean static permittivity": {"r²SCAN+rVV10": 16.1, "r²SCAN": -1.8, "PBEsol": 1.7, "LDA": 33.6, "HSE06": 1.6, "methods_agree_on_the_sign": "no", "note": "In at least one method the other case's tetragonal cell is far from its pure phase and is stable only as it's held."}, "the monoclinic phase's mean static permittivity": {"r²SCAN+rVV10": -0.3, "r²SCAN": -0.3, "PBEsol": -0.3, "LDA": -0.4, "HSE06": -0.2, "methods_agree_on_the_sign": "too close to tell"}}, "r²SCAN+rVV10_structure_of_the_polar_phase": {"cell_A": [[10.463, 0.0, 0.0], [0.0, 10.131, 0.0], [0.0, 0.0, 10.208]], "fractional_positions": {"Y": "0.9986 0.9946 0.0050; 0.9980 0.7580 0.7499; 0.7372 0.9988 0.7354; 0.7413 0.7666 0.9813", "Hf": "0.9836 0.9924 0.5002; 0.0144 0.7615 0.2540; 0.0109 0.4875 0.9891; 0.9875 0.4996 0.4935; 0.0194 0.2639 0.7277; 0.0180 0.2599 0.2515; 0.7659 0.9915 0.2473; 0.7319 0.7591 0.4993; 0.7642 0.4924 0.7521; 0.7598 0.4840 0.2665; 0.7353 0.2644 0.0048; 0.7362 0.2568 0.5073; 0.4837 0.9907 0.0025; 0.4800 0.9874 0.5008; 0.5072 0.7534 0.7465; 0.5215 0.7581 0.2468; 0.4844 0.4930 0.0069; 0.4814 0.4916 0.5016; 0.5159 0.2591 0.7583; 0.5174 0.2551 0.2532; 0.2595 0.9839 0.7552; 0.2677 0.9882 0.2533; 0.2318 0.7546 0.0016; 0.2314 0.7600 0.5021; 0.2689 0.4890 0.7532; 0.2691 0.4952 0.2531; 0.2370 0.2549 0.0042; 0.2409 0.2549 0.4960", "O": "0.8684 0.8994 0.8664; 0.8694 0.8675 0.6098; 0.8662 0.8604 0.3730; 0.8839 0.8536 0.1308; 0.8918 0.5995 0.8770; 0.8248 0.6026 0.5840; 0.9261 0.5937 0.3235; 0.8769 0.3348 0.8686; 0.8886 0.3771 0.6227; 0.8651 0.3535 0.3763; 0.8842 0.4018 0.1207; 0.8512 0.1271 0.6047; 0.9326 0.0965 0.3291; 0.8220 0.1126 0.0893; 0.5977 0.8889 0.8712; 0.6151 0.8819 0.6136; 0.6160 0.8931 0.3709; 0.6309 0.9030 0.1238; 0.6733 0.6612 0.7971; 0.5661 0.6530 0.5643; 0.6869 0.6583 0.3215; 0.5845 0.6461 0.0809; 0.6196 0.4059 0.8807; 0.6352 0.3880 0.6303; 0.6179 0.3927 0.3827; 0.6373 0.3921 0.1342; 0.6718 0.1681 0.8437; 0.5826 0.1433 0.5909; 0.6809 0.1552 0.3375; 0.5649 0.1599 0.0798; 0.3617 0.8498 0.8756; 0.3735 0.8548 0.6257; 0.3674 0.8547 0.3761; 0.3879 0.8546 0.1256; 0.4264 0.5899 0.8303; 0.3185 0.5925 0.5805; 0.4354 0.5914 0.3242; 0.3237 0.5934 0.0793; 0.3676 0.3530 0.8767; 0.3867 0.3527 0.6254; 0.3683 0.3573 0.3741; 0.3873 0.3533 0.1264; 0.4177 0.0959 0.8275; 0.3220 0.0923 0.5750; 0.4305 0.0928 0.3270; 0.3120 0.0858 0.0739; 0.1267 0.8784 0.8764; 0.1282 0.8993 0.6228; 0.1176 0.8965 0.3773; 0.1416 0.8836 0.1334; 0.1625 0.6258 0.8483; 0.0734 0.6561 0.5680; 0.1824 0.6582 0.3264; 0.0593 0.6543 0.0838; 0.1236 0.3773 0.8670; 0.1372 0.3915 0.6232; 0.1171 0.3954 0.3730; 0.1466 0.3992 0.1223; 0.1410 0.1329 0.8297; 0.0793 0.1603 0.5640; 0.1836 0.1605 0.3182; 0.0678 0.1805 0.0789"}}, "notes_on_the_results": {"doubts": ["The methods disagree widely on the polar phase's e33, in C/m²: from -0.3 to 0.52.", "In r²SCAN, PBEsol and HSE06 the tetragonal cell has distorted with the cell's own period, and only 57 to 62% of the Hf and Zr that could have eight bonds keep them. That can halve its permittivity. The other methods are in a less distorted form.", "In r²SCAN+rVV10 the tetragonal cell would deform if it were wholly free, so its permittivity is only that of a held cell. The other methods weren't tested for that.", "The tetragonal phase's ions don't respond linearly to fields of ±1 MV/cm in r²SCAN+rVV10, so its linear values may hold only for much smaller ones.", "The methods disagree widely on the tetragonal phase's mean static permittivity: from 29.8 to 65.1."]}, "run_times": ["one phase's search with PET-MAD, and its r²SCAN+rVV10 relaxations in our DFT code, 6 runs (94 atoms): 765 to 5,993 s each on 8 vCPUs (AMD EPYC, Intel Xeon).", "r²SCAN+rVV10 relaxations and responses to fields and strains, for 3 phases, in our DFT code (94 atoms): 8,412 s on 16 vCPUs (AMD EPYC 9755).", "the phases relaxed again in r²SCAN, in our DFT code, with steps from PET-MAD (94 atoms): 296 s on 8 vCPUs (Intel Xeon).", "r²SCAN relaxations and responses to fields and strains, for 3 phases, in our DFT code (94 atoms): 3,686 s on 16 vCPUs (Intel Xeon).", "the phases relaxed again in PBEsol, in our DFT code, with steps from PET-MAD (94 atoms): 271 s on 8 vCPUs (Intel Xeon).", "PBEsol relaxations and responses to fields and strains, for 3 phases, in our DFT code (94 atoms): 2,931 s on 16 vCPUs (Intel Xeon).", "the phases relaxed again in LDA, in our DFT code, with steps from PET-MAD (94 atoms): 160 s on 8 vCPUs (AMD EPYC).", "LDA relaxations and responses to fields and strains, for 3 phases, in our DFT code (94 atoms): 1,226 s on 16 vCPUs (AMD EPYC).", "HSE06 relaxations and responses to fields and strains, for 3 phases, in our DFT code (94 atoms): 20,158 s on 16 vCPUs (Intel Xeon)."]}